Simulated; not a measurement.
{"formula": "BaCaPt2Sn4", "space_group": "Amm2", "property": "Mössbauer parameters", "of": {"nucleus": "119Sn"}, "method": {"name": "r²SCAN", "program": "dft", "known_error": "In our tests its isomer shifts missed 27 measured ones by 0.12 mm/s on average, and its splittings were typically a quarter off, and too large for tin(II)."}, "notes": ["The parameters are for atoms at rest. Velocities are for the γ ray of 23.87 keV. The splitting has the sign of eQVzz, for the excited level's tabulated quadrupole moment Q of −132 mb (Stone, IAEA, INDC(NDS)-0833, 2021). A site's number counts its element's sites in the structure's order.", "The isomer shift is against CaSnO₃ or SnO₂, from the density at the nucleus by a straight line that is fitted to the measured shifts of 27 sites. How well it ranks similar crystals hasn't been tested.", "Spin–orbit coupling is left out, which can move the gradients at and beside Pt and Sn. In our tests it moved some heavy elements' by next to nothing, and Bi's in Bi₂Se₃ by over half.", "Where the asymmetry is near 1, the signs and Vzz's axis say little."], "values": {"sites": {"Sn1": {"isomer_shift_mm_per_s": 2.05, "quadrupole_splitting_mm_per_s": -0.67, "Vzz_1e21_V_per_m2": 7.26, "asymmetry": 0.84, "Vzz_axis": "at 45° to its shortest bond (to Pt)"}, "Sn2": {"isomer_shift_mm_per_s": 2.13, "quadrupole_splitting_mm_per_s": -1.1, "Vzz_1e21_V_per_m2": 13.1, "asymmetry": 0.26, "Vzz_axis": "at 84° to its shortest bond (to Pt)"}}, "mean_isomer_shift_mm_per_s": 2.09}, "structure": {"cell": {"a": 7.636, "b": 4.419, "c": 12.102}, "sites": [["Ba", "2a", 0, 0, 0], ["Ca", "2b", 0.5, 0, 0.1226], ["Pt", "2a", 0, 0, 0.2701], ["Pt", "2b", 0.5, 0, 0.8522], ["Sn", "4c", 0.2077, 0, 0.7131], ["Sn", "4c", 0.3013, 0, 0.403]], "relaxed_in": "r²SCAN", "starting_structure": "a calculated one from the Open Quantum Materials Database"}, "ground_state": {"method": "r²SCAN", "program": "dft", "energy_above_hull_meV_per_atom": 78, "magnetic_order": "none"}, "notes_on_the_results": {"notes": ["By Löwdin's projections, Sn1's valence shell holds 1.47 s and 2.76 p electrons, of which the p orbital along the axis of Vzz holds 0.85 electrons, and the two across it 0.95 each on average; Sn2's valence shell holds 1.45 s and 2.69 p electrons, of which the p orbital along the axis of Vzz holds 0.83 electrons, and the two across it 0.93 each on average. These counts move charge from anions to cations, so they compare only between sites with like neighbours, and to about 0.03 electron. In our tests an imbalance of under 0.2 electron followed the gradient poorly. In a few test crystals an s electron was worth about +3.6 mm/s of shift, and a p electron −0.4."]}, "run_times": {"this_property": ["r²SCAN single point with electric field gradients, 2 runs (8 atoms): 28 s (960 k-points) and 52 s (2,100 k-points) on 16 vCPUs (Intel Xeon).", "r²SCAN single point (8 atoms, 480 k-points): 58 s on 4 vCPUs (Intel Xeon).", "Together these used 25 vCPU-minutes."]}}